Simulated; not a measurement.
{"formula": "Sr4Al6O12Te", "space_group": "I-43m", "property": "Seebeck coefficient against doping and temperature", "of": {"carriers": "electrons"}, "method": {"name": "Boltzmann equation at a constant relaxation time, on r²SCAN's bands with spin–orbit coupling", "program": "The DFT code and BoltzTraP2 26.3.1"}, "notes": ["BoltzTraP2 interpolated the bands from 32 k-points that symmetry leaves distinct, and misses further points near the edges by about 1 meV.", "Each mass is that of one parabolic band with as many electrons and the same conductivity or Seebeck coefficient.", "While one sign of carrier conducts, the coefficient depends on how the relaxation time changes with energy, and not on its length. The second set of values has scattering in proportion to the density of states, which in doped crystals missed measurements by more, nearly always falling short, and sometimes had the wrong sign.", "The highest power factor is sought among the dopings of 10¹⁷ to 10²¹ per cm³ that give the coefficient the carriers' own sign, and leave the Fermi level within 0.5 eV of the gap.", "Doping only moves the Fermi level in the static crystal's bands, which is crude at 10²¹ per cm³. Phonon drag and polarons are left out, and whether the crystal can be so doped or so heated isn't calculated.", "The remaining notes are on the crystal's structure and ground state.", "The gap in r²SCAN is typically 20 to 30% too narrow, by our tests.", "With spin–orbit coupling a gap in r²SCAN is usually too narrow, so it needn't be nearer the real one than the gap without."], "caution": "Some of these results are doubtful; see the notes after them.", "values": {"net_doping_per_cm3": [1e+18, 1e+19, 1e+20, 1e+21], "seebeck_coefficient_microvolt_per_K": {"300 K": [-370, -182, -54, null], "600 K": [-460, -266, -102, null], "900 K": [-514, -318, -140, null]}, "seebeck_coefficient_with_scattering_by_density_of_states_microvolt_per_K": {"300 K": [-320, -141, -32, null], "600 K": [-410, -218, -66, null], "900 K": [-462, -267, -96, null]}, "conductivity_over_relaxation_time_1e18_per_ohm_m_s": {"300 K": [0.072, 0.72, 6.7, null], "600 K": [0.07, 0.69, 6.5, null], "900 K": [0.067, 0.67, 6.4, null]}, "fermi_level_above_the_conduction_band_bottom_eV": {"300 K": [-0.04, 0.03, 0.19, null], "600 K": [-0.15, -0.02, 0.18, null], "900 K": [-0.27, -0.08, 0.16, null]}, "conductivity_mass_in_electron_masses": {"300 K": [0.39, 0.39, 0.42, null], "600 K": [0.4, 0.41, 0.43, null], "900 K": [0.42, 0.42, 0.44, null]}, "seebeck_mass_in_electron_masses": {"300 K": [0.38, 0.38, 0.39, null], "600 K": [0.39, 0.39, 0.39, null], "900 K": [0.39, 0.39, 0.4, null]}, "highest_power_factor_over_relaxation_time_1e10_W_per_m_K2_s": {"300 K": 2.5, "600 K": 7.0, "900 K": 12}, "doping_at_that_power_factor_per_cm3": {"300 K": 2e+19, "600 K": 6e+19, "900 K": 1e+20}, "seebeck_coefficient_at_that_power_factor_microvolt_per_K": {"300 K": -132, "600 K": -136, "900 K": -138}, "gap_of_these_bands_eV": 3.1}, "structure": {"cell": {"a": 9.393}, "sites": [["Sr", "8c", 0.2075, 0.2075, 0.2075], ["Al", "12d", 0.25, 0.5, 0], ["O", "24g", 0.1564, 0.1564, 0.4653], ["Te", "2a", 0, 0, 0]], "relaxed_in": "r²SCAN", "starting_structure": "a calculated one from the Materials Project"}, "ground_state": {"method": "r²SCAN", "program": "dft", "energy_above_hull_meV_per_atom": 0, "magnetic_order": "none"}, "notes_on_the_results": {"notes": ["The bands have a gap of 3.10 eV, against a gap of 3.28 eV without spin–orbit coupling.", "Within 0.3 eV of their bottom, the conduction bands have minima at Γ (one valley).", "A null Seebeck coefficient at one doping is where the Fermi level would lie over 0.5 eV beyond the gap, which wasn't calculated."], "on_the_method": {"known_error": "In our only tests with gaps over 1 eV in r²SCAN, on three oxides and TiCoSb, whose gaps reach 2.2 eV, it fell short of all 14 measured coefficients, typically by a third."}}, "run_times": {"this_property": ["r²SCAN+SOC single point with band energies, 3 runs (23 atoms, 3×3×3 k-mesh): from 20 s (bands at 8 k-points) to 47 s (bands at 38 k-points) on 16 vCPUs (AMD EPYC), summing to 88 s.", "BoltzTraP2, band interpolation and Boltzmann transport (23 atoms, 8 bands, 32 irreducible k-points): 4 s on 4 vCPUs (AMD EPYC).", "BoltzTraP2, band interpolation and search for valleys (23 atoms, 8 bands, 32 irreducible k-points): 2 s on 4 vCPUs (AMD EPYC).", "Together these used 24 vCPU-minutes."]}}